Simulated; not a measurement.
{"formula": "BaLaAu2", "space_group": "P4/mmm", "property": "electric field gradients and quadrupole couplings", "method": {"name": "r²SCAN", "program": "dft", "known_error": "These runs use's own PAW data, which differ from the ground state's."}, "notes": ["The gradients are for atoms at rest. Vzz is the tensor's principal value of largest size. A coupling is the size of eQVzz/h, for the isotope's tabulated quadrupole moment Q (Stone, IAEA, INDC(NDS)-0833, 2021).", "Spin–orbit coupling is left out, which can move the gradients at and beside Au. In our tests it moved some heavy elements' by next to nothing, and Bi's in Bi₂Se₃ by over half."], "caution": "Some of these results are doubtful; see the notes after them.", "structure": {"cell": {"a": 3.875, "c": 7.827}, "sites": [["Ba", "1a", 0, 0, 0], ["La", "1b", 0, 0, 0.5], ["Au", "2h", 0.5, 0.5, 0.2936]], "relaxed_in": "r²SCAN", "starting_structure": "a calculated one from the Alexandria database"}, "values": {"sites": {"Ba": {"Vzz_1e21_V_per_m2": -6.76, "asymmetry": 0.0, "isotope": "137Ba", "quadrupole_coupling_size_MHz": 38.6, "highest_NQR_line_MHz": 19.3}, "La": {"Vzz_1e21_V_per_m2": 6.07, "asymmetry": 0.0, "isotope": "139La", "quadrupole_coupling_size_MHz": 30.3, "highest_NQR_line_MHz": 6.48}, "Au": {"Vzz_1e21_V_per_m2": -9.16, "asymmetry": 0.0, "Vzz_axis": "along c (towards a neighbouring Au)", "isotope": "197Au", "quadrupole_coupling_size_MHz": 121, "highest_NQR_line_MHz": 60.6}}}, "ground_state": {"method": "r²SCAN", "program": "dft", "energy_above_hull_meV_per_atom": 33, "magnetic_order": "none"}, "notes_on_the_results": {"notes": ["By Löwdin's projections in the DFT code, Au's d orbitals hold 9.63 electrons, and dxy + dx²−y² − (dxz + dyz)/2 − dz² is −0.01, with z along the axis of Vzz. These counts move charge from anions to cations, so they compare only between sites with like neighbours, and to about 0.03 electron. A positive imbalance makes Vzz more positive, but uneven p orbitals, which aren't counted, often outweigh it.", "The gradient at Au is less sure than the known error says. Those of linear gold(I) were 11 to 38% too small, and those of square-planar gold(III) up to 1.9 mm/s off, most of all where the measured one is near zero.", "At Ba and La, a coarser mesh of k-points may change the gradient by up to a quarter, or by 0.04 × 10²¹ V/m² where it is small.", "The remaining notes are on the crystal's structure and ground state.", "Another structure of this formula, one from OQMD in space group Pmn2_1, lies 10 meV per atom below the crystal."]}, "run_times": {"this_property": ["r²SCAN single point with electric field gradients (4 atoms, 8,712 k-points): 2.7 min on 4 vCPUs (Intel Xeon).", "r²SCAN single point with electric field gradients on a coarser k-mesh as a check (4 atoms, 3,388 k-points): 64 s on 4 vCPUs (Intel Xeon).", "r²SCAN single point (4 atoms, 1,728 k-points): 46 s on 4 vCPUs (Intel Xeon).", "Together these used 18 vCPU-minutes."]}}